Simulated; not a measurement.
{"series": "XPS lines: one dangling bond's passivants (at H114, a dangling bond on Si, backed by two Si and one O) in a stack of HfO₂/SiO₂ on Si(001), by the passivant", "what_changes": "the passivant. The atom with the hole differs too, as each member says", "about": "These values are gathered from the members' own records, and the series may have further members that aren't given here. A pair of members is compared in the methods that have both. The methods disagree on it if two put it in opposite orders, each by more than any stated margin, and it's otherwise too close to tell if one is within that margin. Signs are counted likewise. A percentage is null where the mean size is within the margin. Agreement between methods doesn't show that they're right.", "quantities": [{"quantity": "the change that the defect makes in an atom's O 1s binding energy, in eV, with the defect in charge 0", "methods_and_checks": ["XPS binding energies by ΔSCF in VASP 6.6.1, with plane waves to 420 eV and PAW potentials, in the screened hybrid HSE06, the meta-GGA r²SCAN and the GGA PBEsol, each self-consistent. A binding energy is the total energy with one core electron taken from one atom, less the ground state's, with the atoms held. The valence electrons relax about the hole. The hole is spherical and has no spin, and the other core electrons are frozen, so there are no multiplets, spin–orbit splittings, satellites or widths. The structures were relaxed beforehand in our DFT code's HSE06. The runs have the one k-point (¼, ¼, ¼). The electron leaves the cell, and the hole's periodic images are removed by this study's own solution of Komsa and Pasquarello's model, with the layers' calculated optical permittivities. That leaves a lone hole at its nearest interface, with the thick layer on each side going on for ever, and with any layer of under 8.5 Å between them as it is. No layer has free carriers. The defect has the lowest form that a search found near its site, from starts that were built by rule or proposed by learned potentials. It's named as it was built, and its bonds show what it became. Only a few of the added and near atoms have a hole. Most near ones were picked for a bond to an added atom or for the largest change of their potential in our DFT code, so they aren't typical. Each charge has the spin that a search for lower electronic states found in our DFT code, and keeps it with the hole. Of the charges that stayed at the defect, those given are up to three that HSE06 has lowest as the Fermi level crosses the gap of Si, with the one at its top, and the neutral one of a bare O vacancy. None under −4 was tried, and those over +4 only for some impurities and added protons. The defect's own images are removed by that model too, with static permittivities, and its cell is lined up with the clean stack at the far atoms. Each binding energy is calculated as a difference from the same line in a gas, and put on an absolute scale by the measured O 1s at 539.9 eV in H₂O (as given in Huang, J. Chem. Theory Comput., 20, 7990, 2024). A shift uses no measured value. The valence edge of Si is its bulk's, at the layer's middle in the clean stack, in each functional's own bands, and a crystal's includes spin–orbit coupling. Its distance from this cell's last filled level is our DFT code's, with r²SCAN's for PBEsol. A measurement from the Fermi level is higher by that level's height over the edge. Against measurements, this study's HSE06 values (r²SCAN's at metals) were off on average by 0.32 eV (28.4%) in 55 shifts of atoms at interfaces or defects (with the right sign in 50 of the 51 of 0.3 eV or more), 0.33 eV (12.1%) in 16 shifts between layers (with the right sign in 16 of the 16 of 0.3 eV or more) and 0.42 eV (42% of a typical shift of 1 eV) in 38 lines counted from another element's or from a metal's Fermi level. Our marks are 25% with nine right signs in ten for each of the first two groups, and 0.5 eV for the third. By those, the first misses. Without GeO₂'s values, whose miss led us to change Ge's PAW file, the first group was 0.29 eV (26.6%) off, and the first misses. 49 more measured values have no calculated one. A measured peak's assignment to a bonding is itself often inferred, and some were measured on another shell, as Ga's and Ge's 3d. Of the shifts in the first two groups, O's 12 were 0.50 eV (32.1%) off. As a test of the frozen core, HSE06's shifts between gas molecules were set against all-electron ΔSCF in PySCF: O 1s was, on average over 15 shifts, 0.02 eV (1%) off. Each value is one atom's, in one small model, and atoms of one bonding differ by a few tenths of an eV in a glass. The core is frozen but for the hole."], "members": [{"member": "a dangling bond on Si, backed by two Si and one O, with F (built at H114), 0.1 Å into the amorphous SiO₂ from interface 4: O110, 2.0 Å from the defect's centre, with bonds to two Si", "HSE06": 0.16, "r²SCAN": 0.16, "PBEsol": 0.14}, {"member": "a dangling bond on Si, backed by two Si and one O, with P in place of the Si (built at H114 and Si4), 0.4 Å into the Si from interface 4: O110, bonded to the added P, with bonds to one P and one Si", "HSE06": 0.17, "r²SCAN": 0.18, "PBEsol": 0.19}], "agreement": {"margin": 0.1, "all methods": {"on_each_member's_sign": {"agree": 2, "disagree": 0}, "on_each_pair's_order": {"agree": 0, "disagree": 0, "too_close_to_tell": 1}}, "r²SCAN against HSE06": {"on_each_member's_sign": {"agree": 2, "disagree": 0}, "on_each_pair's_order": {"agree": 0, "disagree": 0, "too_close_to_tell": 1}, "mean_difference": 0.005, "mean_absolute_difference_as_percent_of_the_mean_size": 3.0, "mean_absolute_difference_in_changes_between_members_as_percent_of_their_mean_size": null}, "PBEsol against HSE06": {"on_each_member's_sign": {"agree": 2, "disagree": 0}, "on_each_pair's_order": {"agree": 0, "disagree": 0, "too_close_to_tell": 1}, "mean_difference": 0.0, "mean_absolute_difference_as_percent_of_the_mean_size": 12.1, "mean_absolute_difference_in_changes_between_members_as_percent_of_their_mean_size": null}}}, {"quantity": "the change that the defect makes in an atom's Si 2p binding energy, in eV, with the defect in charge 0", "methods_and_checks": ["XPS binding energies by ΔSCF in VASP 6.6.1, with plane waves to 420 eV and PAW potentials, in the screened hybrid HSE06, the meta-GGA r²SCAN and the GGA PBEsol, each self-consistent. A binding energy is the total energy with one core electron taken from one atom, less the ground state's, with the atoms held. The valence electrons relax about the hole. The hole is spherical and has no spin, and the other core electrons are frozen, so there are no multiplets, spin–orbit splittings, satellites or widths. The structures were relaxed beforehand in our DFT code's HSE06. The runs have the one k-point (¼, ¼, ¼). The electron leaves the cell, and the hole's periodic images are removed by this study's own solution of Komsa and Pasquarello's model, with the layers' calculated optical permittivities. That leaves a lone hole at its nearest interface, with the thick layer on each side going on for ever, and with any layer of under 8.5 Å between them as it is. No layer has free carriers. The defect has the lowest form that a search found near its site, from starts that were built by rule or proposed by learned potentials. It's named as it was built, and its bonds show what it became. Only a few of the added and near atoms have a hole. Most near ones were picked for a bond to an added atom or for the largest change of their potential in our DFT code, so they aren't typical. Each charge has the spin that a search for lower electronic states found in our DFT code, and keeps it with the hole. Of the charges that stayed at the defect, those given are up to three that HSE06 has lowest as the Fermi level crosses the gap of Si, with the one at its top, and the neutral one of a bare O vacancy. None under −4 was tried, and those over +4 only for some impurities and added protons. The defect's own images are removed by that model too, with static permittivities, and its cell is lined up with the clean stack at the far atoms. Each binding energy is calculated as a difference from the same line in a gas, and put on an absolute scale by the measured Si 2p at 107.3 eV in SiH₄ (as given in Ozaki, arXiv:1607.05544, 2016). A shift uses no measured value. The valence edge of Si is its bulk's, at the layer's middle in the clean stack, in each functional's own bands, and a crystal's includes spin–orbit coupling. Its distance from this cell's last filled level is our DFT code's, with r²SCAN's for PBEsol. A measurement from the Fermi level is higher by that level's height over the edge. Against measurements, this study's HSE06 values (r²SCAN's at metals) were off on average by 0.32 eV (28.4%) in 55 shifts of atoms at interfaces or defects (with the right sign in 50 of the 51 of 0.3 eV or more), 0.33 eV (12.1%) in 16 shifts between layers (with the right sign in 16 of the 16 of 0.3 eV or more) and 0.42 eV (42% of a typical shift of 1 eV) in 38 lines counted from another element's or from a metal's Fermi level. Our marks are 25% with nine right signs in ten for each of the first two groups, and 0.5 eV for the third. By those, the first misses. Without GeO₂'s values, whose miss led us to change Ge's PAW file, the first group was 0.29 eV (26.6%) off, and the first misses. 49 more measured values have no calculated one. A measured peak's assignment to a bonding is itself often inferred, and some were measured on another shell, as Ga's and Ge's 3d. Of the shifts in the first two groups, Si's 36 were 0.20 eV (10.8%) off. As a test of the frozen core, HSE06's shifts between gas molecules were set against all-electron ΔSCF in PySCF: Si 2p was, on average over 5 shifts, 0.26 eV (12%) too large. Each value is one atom's, in one small model, and atoms of one bonding differ by a few tenths of an eV in a glass. The core is frozen but for the hole."], "members": [{"member": "a dangling bond on Si, backed by two Si and one O, with F (built at H114), 0.1 Å into the amorphous SiO₂ from interface 4: Si4, bonded to the added F, with bonds to two Si, one F and one O", "HSE06": 0.86, "r²SCAN": 0.84, "PBEsol": 0.77}, {"member": "a dangling bond on Si, backed by two Si and one O, with P in place of the Si (built at H114 and Si4), 0.4 Å into the Si from interface 4: Si15, bonded to the added P, with bonds to three Si and one P", "HSE06": 0.28, "r²SCAN": 0.27, "PBEsol": 0.24}], "agreement": {"margin": 0.1, "all methods": {"on_each_member's_sign": {"agree": 2, "disagree": 0}, "on_each_pair's_order": {"agree": 1, "disagree": 0}}, "r²SCAN against HSE06": {"on_each_member's_sign": {"agree": 2, "disagree": 0}, "on_each_pair's_order": {"agree": 1, "disagree": 0}, "mean_difference": -0.015, "mean_absolute_difference_as_percent_of_the_mean_size": 2.6, "mean_absolute_difference_in_changes_between_members_as_percent_of_their_mean_size": 1.7}, "PBEsol against HSE06": {"on_each_member's_sign": {"agree": 2, "disagree": 0}, "on_each_pair's_order": {"agree": 1, "disagree": 0}, "mean_difference": -0.065, "mean_absolute_difference_as_percent_of_the_mean_size": 11.4, "mean_absolute_difference_in_changes_between_members_as_percent_of_their_mean_size": 8.6}}}]}